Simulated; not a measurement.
{"material": "amorphous SiO₂/largely crystalline HfO₂ with an oxide layer of 50% Mg and 50% Nb, at 10.9×10¹⁴ cations/cm²", "family": "thinner and thicker dipole layers between amorphous silica and largely crystalline hafnia", "design": {"dopant": "Mg", "codopant": "Nb", "share": 50, "cations": 12}, "added_cations_1e14_per_cm2": {"Mg": 5.44, "Nb": 5.44}, "method": "Learned potentials made this structure. NEP89 quenched the two films, and PET-MAD relaxed them, and then, with every mass set to 25 u, melted the middle of the stack at 5000 K, held it at 3200 K for 4.5 ps, cooled it to 1400 K in 9 ps and then to 100 K, and relaxed it. r²SCAN at 500 eV (PAW, Γ point, dipole correction) then relaxed it for up to 12 steps, towards 0.12 eV/Å. Atoms tagged 0 stayed where the potentials put them, and those tagged 2 moved as one body. The undoped stacks' and crystalline oxides' values were calculated beforehand in the DFT code, with the same PAW files. A threshold shift is the vacuum step of a blank, which is the same stack with a layer of HfO₂, less this stack's. The blank's layer has as many cations as this one. What HSE06 adds to the blank is taken from a blank with eight. No cell was tested for whether bonds still join the silica to the hafnia.", "check_against_measurements": "At this dose the method failed its check. With La, Al and Y, mean shifts from the blank were 0.37 V off, where predicting no shift gives 0.29, though the three came out in the measured order. From the stack with no layer, which wasn't the check's zero, they were 0.20 V off. The measured values were interpolated or scaled from other doses, and the other elements and quantities are unchecked at this one. Measured with Mg alone, in other stacks: −0.2 V (Ritzenthaler et al., ICICDT 2015) and −0.5 V (Sato et al., VLSI Symposium 2008), both at unknown doses. No measured shift was compared for Nb.", "limits": "There is no silicon channel, gate metal or fixed charge, and the layer was put at the interface by hand. The potentials have no explicit long-range electrostatics. PET-MAD's energies favour large dipoles more than r²SCAN's do, so it probably exaggerates differences between layers. The slab's free faces can set its gap. The melt's height is fixed by an assumed volume for each oxide, which the added thickness mostly repeats.", "note": "This is one small glass. Its step scatters from glass to glass by 0.6 to 1.2 V, depending on the layer, so only the mean of many is a prediction. A state's shares are as the DFT code divides it among the atoms, and another division would give other shares.", "zero_of_the_shifts": "The blank only adds HfO₂ to HfO₂, which should shift nothing, yet its vacuum step lies 0.41 ± 0.05 V from that of the stack with no layer, for an unknown cause. So the zero of these shifts is unsure by about that much, and those from the blank were mostly more negative than the measured ones. This layer's mean shift is negative from the blank and positive from the stack with no layer, so the calculation doesn't show which way it moves a threshold.", "threshold_shift_of_all_cells_V": {"mean": -0.16, "standard_error": 0.075, "cells": 128, "mean_from_the_stack_with_no_layer": 0.25}, "r2SCAN": {"vacuum_step_hafnia_less_silica_eV": -0.643, "slab_gap_eV": 2.907, "highest_filled_state_shares": {"Si": 0.03, "O": 0.94, "Hf": 0.01, "Mg": 0.02, "Nb": 0.0}, "lowest_empty_state_shares": {"Si": 0.01, "O": 0.31, "Hf": 0.01, "Mg": 0.01, "Nb": 0.67}, "threshold_shift_V": -0.881, "largest_force_left_eV_per_angstrom": 1.979, "dopants": {"Mg": {"effective_coordination_number": 4.22, "oxygen_bond_angstrom": 2.008, "share_of_its_oxygens_on_Si": 0.4, "share_of_its_oxygens_on_Hf": 0.6}, "Nb": {"effective_coordination_number": 4.84, "oxygen_bond_angstrom": 1.931, "share_of_its_oxygens_on_Si": 0.25, "share_of_its_oxygens_on_Hf": 0.64}}, "Si_O_Si_bridges": 40, "oxygens_on_one_Si": 16, "O_O_bonds": 0}, "structure_from_the_learned_potentials": {"cell_angstrom": [10.5, 10.5, 30.0], "elements": "Si O O O O O O O O O Si Si O Si O O O O O Si O O Si Si Si O O Si O O O O O Si Si Si Si O O O Si O Si O O Si O Si O O O O O O O Si Si O O Si O Si Si O O Si O O O O O Si Hf Hf O Hf Hf O O O Hf O Hf O O O O O O O O O O O Hf Hf O O O O O O O O O O O Hf O O O Hf O Hf Hf O Hf O O Hf O Hf Hf O O Hf O O Hf O O Hf Hf O Hf O O O Hf O Hf O O Hf O O O O O Mg Mg O O Mg Nb O Mg O Nb O O O Nb Nb O Nb O O Mg O O O O Mg Nb O O", "tags": "010010000000111110100001100110100011110101010110101010110010011000011110111212122212222222211122112221121221121212111212122211122111212111121221111111111111111111111111111111111", "positions_angstrom": [[1.001, 0.464, 6.232], [0.846, 9.343, 9.882], [0.733, 9.462, 5.606], [10.414, 1.648, 5.891], [1.618, 10.201, 15.181], [9.079, 9.995, 8.57], [3.467, 5.588, 7.445], [7.79, 6.24, 5.244], [2.524, 7.428, 5.619], [0.857, 7.606, 7.557], [3.625, 1.691, 6.696], [9.263, 5.832, 5.827], [10.294, 1.239, 10.183], [4.058, 7.051, 13.78], [0.9, 5.27, 12.434], [7.846, 2.118, 9.923], [4.55, 4.043, 11.491], [1.061, 4.887, 7.794], [1.016, 2.14, 13.764], [0.24, 6.236, 8.187], [2.949, 3.075, 7.183], [9.174, 3.035, 7.924], [0.988, 7.881, 5.955], [8.219, 4.548, 11.498], [1.49, 8.766, 11.268], [4.939, 6.402, 5.296], [7.831, 2.153, 5.866], [3.736, 3.023, 10.598], [0.226, 6.233, 9.807], [4.55, 7.909, 7.377], [4.841, 2.086, 9.882], [6.599, 3.22, 7.924], [0.977, 0.293, 7.838], [2.572, 4.368, 8.057], [8.974, 1.756, 11.022], [0.025, 0.003, 9.135], [0.054, 6.275, 11.445], [7.485, 9.197, 10.501], [10.41, 6.859, 5.235], [5.883, 0.809, 16.032], [3.802, 6.824, 6.411], [8.492, 0.597, 12.02], [9.294, 2.764, 6.3], [7.93, 4.662, 9.872], [5.089, 1.95, 6.028], [7.662, 9.669, 12.101], [2.839, 8.004, 10.873], [7.906, 3.385, 8.901], [4.869, 6.382, 12.498], [3.947, 0.714, 7.93], [2.743, 2.112, 11.49], [9.305, 6.053, 7.451], [2.866, 3.964, 9.577], [6.349, 5.993, 7.406], [0.41, 7.76, 11.918], [5.313, 4.78, 12.677], [7.565, 9.588, 8.9], [6.233, 4.165, 5.47], [1.161, 7.978, 16.897], [6.339, 5.727, 5.8], [6.504, 0.295, 8.674], [4.988, 0.627, 9.197], [10.19, 7.48, 16.496], [2.498, 0.951, 5.784], [7.126, 8.416, 7.881], [6.422, 2.822, 6.337], [9.533, 4.225, 5.575], [9.028, 5.897, 11.821], [6.128, 9.937, 12.681], [1.626, 10.014, 12.283], [4.445, 9.935, 10.1], [5.906, 7.376, 8.112], [2.105, 3.357, 20.632], [8.752, 3.313, 20.656], [7.003, 3.615, 16.869], [8.891, 7.151, 24.337], [5.472, 8.472, 20.442], [1.888, 8.405, 22.752], [6.599, 8.885, 15.468], [1.891, 0.43, 22.947], [3.64, 9.817, 23.236], [5.39, 8.405, 22.754], [5.598, 7.439, 16.907], [0.143, 6.001, 24.76], [3.64, 3.194, 24.707], [8.89, 5.678, 22.951], [0.14, 8.441, 24.709], [5.389, 3.155, 22.751], [7.136, 3.193, 24.706], [7.14, 8.444, 24.712], [3.642, 0.754, 24.761], [5.718, 8.684, 18.491], [4.03, 8.985, 16.146], [0.419, 2.304, 16.684], [3.64, 4.566, 23.236], [0.14, 9.816, 23.238], [6.517, 5.975, 18.431], [8.308, 8.563, 13.004], [0.141, 3.193, 24.705], [7.139, 0.754, 24.765], [1.891, 3.156, 22.751], [9.616, 1.542, 20.02], [0.168, 4.163, 21.046], [3.641, 6.003, 24.763], [3.689, 4.499, 21.096], [8.889, 8.405, 22.754], [5.392, 0.43, 22.947], [3.832, 4.977, 15.701], [8.885, 4.368, 18.94], [5.389, 5.68, 22.948], [7.227, 1.86, 20.742], [7.14, 9.816, 23.241], [7.253, 9.696, 21.085], [1.892, 7.15, 24.334], [5.603, 2.229, 17.554], [7.053, 7.125, 20.659], [7.78, 10.318, 16.4], [8.889, 0.429, 22.951], [10.28, 6.791, 14.968], [5.391, 1.901, 24.334], [8.789, 9.257, 19.111], [8.89, 1.902, 24.336], [5.39, 7.151, 24.337], [7.139, 6.004, 24.761], [3.616, 9.525, 21.014], [5.503, 5.301, 20.194], [7.132, 4.494, 21.162], [0.141, 0.754, 24.761], [1.891, 1.903, 24.334], [4.287, 6.933, 20.304], [1.709, 1.921, 19.222], [3.174, 0.496, 19.508], [7.139, 4.567, 23.236], [1.719, 4.278, 18.683], [0.141, 4.567, 23.235], [2.095, 9.304, 18.93], [7.544, 1.06, 18.06], [5.027, 0.968, 19.056], [8.846, 8.046, 20.67], [1.893, 5.681, 22.944], [1.656, 8.331, 20.604], [3.636, 8.444, 24.706], [8.889, 3.155, 22.752], [5.141, 10.04, 14.506], [0.149, 9.441, 21.146], [9.721, 6.246, 17.469], [5.03, 6.705, 15.02], [3.39, 1.811, 21.022], [9.102, 8.652, 16.281], [0.116, 5.385, 19.065], [8.117, 7.72, 14.67], [7.406, 6.419, 16.082], [2.794, 0.829, 17.386], [3.626, 8.418, 9.182], [7.833, 5.16, 17.433], [4.197, 6.09, 17.283], [4.9, 8.463, 11.442], [5.347, 7.385, 9.611], [8.151, 0.492, 19.746], [4.025, 8.607, 13.408], [8.642, 0.863, 15.17], [2.732, 6.237, 14.26], [2.306, 9.55, 16.651], [2.265, 1.104, 13.037], [3.902, 3.152, 16.793], [1.946, 2.783, 17.419], [5.412, 3.554, 19.217], [0.137, 7.012, 20.214], [9.97, 2.17, 14.948], [1.84, 4.404, 15.772], [9.843, 4.136, 14.644], [3.831, 0.994, 14.014], [4.843, 4.231, 14.107], [5.304, 2.275, 20.86], [0.713, 5.224, 14.367], [6.902, 4.583, 12.413], [9.142, 3.205, 11.78]]}, "structure_after_r2SCAN": {"cell_angstrom": [10.5, 10.5, 30.0], "elements": "Si O O O O O O O O O Si Si O Si O O O O O Si O O Si Si Si O O Si O O O O O Si Si Si Si O O O Si O Si O O Si O Si O O O O O O O Si Si O O Si O Si Si O O Si O O O O O Si Hf Hf O Hf Hf O O O Hf O Hf O O O O O O O O O O O Hf Hf O O O O O O O O O O O Hf O O O Hf O Hf Hf O Hf O O Hf O Hf Hf O O Hf O O Hf O O Hf Hf O Hf O O O Hf O Hf O O Hf O O O O O Mg Mg O O Mg Nb O Mg O Nb O O O Nb Nb O Nb O O Mg O O O O Mg Nb O O", "tags": "010010000000111110100001100110100011110101010110101010110010011000011110111212122212222222211122112221121221121212111212122211122111212111121221111111111111111111111111111111111", "positions_angstrom": [[1.001, 0.464, 6.232], [0.826, 9.388, 9.956], [0.733, 9.462, 5.606], [10.414, 1.648, 5.891], [1.821, 10.724, 15.009], [9.079, 9.995, 8.57], [3.467, 5.588, 7.445], [7.79, 6.24, 5.244], [2.524, 7.428, 5.619], [0.857, 7.606, 7.557], [3.625, 1.691, 6.696], [9.263, 5.832, 5.827], [10.375, 1.351, 10.024], [4.328, 7.073, 13.744], [1.098, 5.213, 12.337], [7.858, 2.154, 9.955], [4.564, 4.048, 11.592], [1.061, 4.887, 7.794], [1.374, 2.709, 13.759], [0.24, 6.236, 8.187], [2.949, 3.075, 7.183], [9.174, 3.035, 7.924], [0.988, 7.881, 5.955], [8.387, 4.552, 11.436], [1.566, 8.85, 11.318], [4.939, 6.402, 5.296], [7.831, 2.153, 5.866], [3.766, 3.054, 10.626], [0.281, 6.268, 9.804], [4.55, 7.909, 7.377], [4.865, 2.133, 9.87], [6.599, 3.22, 7.924], [0.977, 0.293, 7.838], [2.572, 4.368, 8.057], [9.1, 1.81, 10.929], [0.034, 0.006, 9.124], [0.213, 6.284, 11.446], [7.481, 9.167, 10.452], [10.41, 6.859, 5.235], [6.384, 0.798, 15.769], [3.802, 6.824, 6.411], [8.72, 0.606, 11.892], [9.294, 2.764, 6.3], [8.041, 4.694, 9.827], [5.089, 1.95, 6.028], [7.859, 9.716, 11.964], [2.9, 8.08, 10.88], [7.906, 3.385, 8.901], [5.205, 6.372, 12.524], [3.947, 0.714, 7.93], [2.797, 2.105, 11.505], [9.305, 6.053, 7.451], [2.916, 4.002, 9.585], [6.349, 5.993, 7.406], [0.576, 7.747, 11.962], [5.517, 4.748, 12.667], [7.565, 9.588, 8.9], [6.233, 4.165, 5.47], [1.682, 8.165, 16.464], [6.339, 5.727, 5.8], [6.504, 0.295, 8.674], [4.998, 0.663, 9.197], [10.768, 7.521, 16.082], [2.498, 0.951, 5.784], [7.126, 8.416, 7.881], [6.422, 2.822, 6.337], [9.533, 4.225, 5.575], [9.19, 5.879, 11.854], [6.399, 10.059, 12.593], [1.72, 10.123, 12.315], [4.494, 9.959, 10.097], [5.906, 7.376, 8.112], [2.811, 3.65, 20.245], [9.39, 3.583, 20.21], [7.599, 3.525, 16.387], [9.578, 7.458, 23.882], [6.19, 8.738, 19.938], [2.574, 8.712, 22.298], [7.011, 8.824, 15.203], [2.577, 0.738, 22.492], [4.326, 10.124, 22.781], [6.076, 8.712, 22.3], [6.58, 7.211, 16.67], [0.83, 6.308, 24.305], [4.326, 3.501, 24.253], [9.577, 5.986, 22.496], [0.827, 8.748, 24.254], [6.075, 3.462, 22.296], [7.822, 3.5, 24.252], [7.826, 8.75, 24.257], [4.328, 1.061, 24.306], [6.633, 8.732, 17.952], [4.24, 9.309, 15.84], [0.835, 2.309, 16.65], [4.327, 4.873, 22.781], [0.827, 10.123, 22.784], [7.707, 5.953, 17.921], [8.623, 8.578, 12.688], [0.827, 3.5, 24.25], [7.826, 1.061, 24.311], [2.577, 3.463, 22.296], [10.316, 1.813, 19.639], [0.813, 4.489, 20.599], [4.327, 6.31, 24.308], [4.4, 4.783, 20.615], [9.576, 8.712, 22.3], [6.078, 0.737, 22.492], [4.277, 5.059, 15.78], [9.648, 4.299, 18.334], [6.076, 5.987, 22.493], [7.919, 2.095, 20.339], [7.826, 10.123, 22.786], [7.976, 9.955, 20.637], [2.578, 7.458, 23.88], [6.184, 2.271, 17.239], [7.754, 7.42, 20.167], [8.223, 10.2, 16.256], [9.576, 0.736, 22.497], [10.929, 6.722, 14.614], [6.077, 2.208, 23.88], [9.437, 9.515, 18.586], [9.576, 2.208, 23.881], [6.076, 7.458, 23.882], [7.825, 6.311, 24.306], [4.253, 9.719, 20.584], [6.174, 5.518, 19.388], [7.775, 4.776, 20.625], [0.827, 1.061, 24.307], [2.578, 2.21, 23.879], [5.057, 7.201, 19.79], [2.274, 2.117, 19.021], [3.801, 0.723, 19.226], [7.825, 4.874, 22.781], [2.401, 4.488, 18.336], [0.828, 4.874, 22.78], [2.642, 9.542, 18.523], [8.121, 1.221, 17.7], [5.685, 0.942, 18.74], [9.506, 8.329, 20.198], [2.579, 5.988, 22.49], [2.278, 8.553, 20.202], [4.323, 8.751, 24.251], [9.576, 3.462, 22.298], [5.492, 10.131, 14.385], [0.809, 9.724, 20.688], [10.408, 6.345, 17.115], [5.205, 6.837, 15.11], [4.122, 2.088, 20.632], [9.575, 8.578, 15.865], [0.752, 5.552, 18.721], [8.574, 7.75, 14.32], [8.032, 6.266, 15.476], [3.357, 1.062, 17.143], [3.64, 8.468, 9.177], [8.831, 4.895, 16.627], [5.259, 5.816, 17.463], [5.018, 8.462, 11.364], [5.351, 7.388, 9.607], [8.875, 0.756, 19.346], [4.329, 8.6, 13.297], [9.146, 0.773, 15.078], [3.048, 6.145, 14.165], [2.634, 9.857, 16.401], [2.378, 1.206, 13.158], [4.432, 3.206, 16.611], [2.427, 2.848, 17.202], [6.108, 3.591, 18.789], [0.772, 7.265, 19.792], [10.332, 2.207, 15.009], [2.296, 4.412, 15.725], [10.077, 4.32, 15.128], [4.101, 1.051, 13.778], [5.195, 4.3, 14.173], [6.017, 2.533, 20.499], [1.155, 4.998, 14.26], [7.062, 4.447, 12.319], [9.347, 3.237, 11.69]]}, "run_times": ["melt and quench of 2 cells with the learned potential PET-MAD, 64 runs (177 atoms): 2,523 to 6,088 s each on 4 vCPUs (AMD EPYC, Intel Xeon).", "r²SCAN relaxation, 128 runs (177 atoms): 108 to 919 s each on 16 vCPUs (AMD EPYC, Intel Xeon).", "HSE06 single point, 4 runs (177 atoms): 481 to 632 s each on 16 vCPUs (AMD EPYC)."]}